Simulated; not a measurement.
{"material": "amorphous Si₇₃Ca₂₇ oxynitride with 59% N", "family": "silicate glasses and oxynitrides", "design": {"base": "Si", "second": "Ca", "second_percent": 27, "third": null, "third_percent": 0, "fourth": null, "fourth_percent": 0, "nitrogen": 59}, "nominal_atomic_percent": {"Ca": 11.56, "N": 33.74, "O": 23.45, "Si": 31.25}, "method": "One cell of this glass, which learned potentials quenched from the melt and DFT then relaxed. One cell's values scatter about the glass's. Springs kept the hot anions from pairing. So fast a quench leaves more disorder than a real glass has, and the composition may really crystallise or unmix. VASP then calculated the cells in r²SCAN+rVV10 at one k-point, without spin. A cell counts as relaxed if no force is over 0.15 eV/Å. A learned potential proposes how the ions follow a strain or a field, and directions in which it slides are pinned. That can leave one cell's modulus a fifth too high. The moduli are Voigt's averages, an upper bound. Neighbours are counted within 1.32 times the cation's usual distance to its three nearest anions, and their means are over the cations. The mean bond length averages each kind of bond's median. The formation energy is from the elements' crystals and molecules, whose runs had their own cutoff and k-meshes, with no correction. The electrons' responses are plain r²SCAN's. The spectrum is of independent electrons on a finer mesh, with the empty bands raised by HSE06's shift. Tauc's line is fitted where α is 30,000 to 200,000 per cm, and no gap is given where it ends well below the cells' lowest transitions. The index is at 633 nm, from ε∞ in a finite field, with that spectrum's dispersion.", "check_against_measurements": {"summary": "Against measurements on dense films and bulk glasses of oxides and oxynitrides, this method's mean error, and its root-mean-square error in a change, were: density 1% low and 5% (45 cases); Young's modulus 18% low and 21% (29 cases); index 1% high and 3% (34 cases); dielectric constant κ 3% low and 37% (76 cases); Tauc gap 13% low and 23% (31 cases, and 1 with no value). Over amorphous materials of all sorts, they were 1% high and 2% for 50 bond lengths, and 1% high and 13% for 53 coordination numbers. No formation energy or thermal conductivity was compared.", "properties": {"density": {"bar": "met", "least_change_taken_as_resolved": "12%"}, "Young's modulus": {"bar": "missed, with an error in a change of 21% (23% among films), against a bar of 11% and 64% for predicting no change", "least_change_taken_as_resolved": "26%"}, "refractive index": {"bar": "missed, with an error in a change of 4.1% among films, against a bar of 3.5% and 19% for predicting no change", "least_change_taken_as_resolved": "7%"}, "dielectric constant κ": {"bar": "missed, with an error in a change of 37% (45% among films), against a bar of 15% and 90% for predicting no change", "least_change_taken_as_resolved": "45%"}, "Tauc gap": {"bar": "missed, with an error in a change of 23%, against a bar of 9% and 39% for predicting no change", "least_change_taken_as_resolved": "26%"}, "mean bond length": {"bar": "missed, with an error in a change of 2.7% among films, against a bar of 2% and 22% for predicting no change", "least_change_taken_as_resolved": "4%"}, "mean coordination number": {"bar": "missed, with an error in a change of 13% (15% among films), against a bar of 10% and 69% for predicting no change", "least_change_taken_as_resolved": "17%"}}}, "atoms_in_the_cell": {"Ca": 12, "N": 34, "O": 23, "Si": 31}, "density_g_per_cm3": 2.912, "youngs_modulus_gpa": 136.025, "mean_coordination": 4.581, "mean_bond_length_angstrom": 1.989, "formation_energy_ev_per_atom": -1.956, "static_dielectric_constant": 9.414, "refractive_index": 1.87, "tauc_gap_ev": 4.492, "bulk_modulus_gpa": 89.657, "shear_modulus_gpa": 54.535, "electronic_dielectric_constant": 3.406, "hse06_gap_between_levels_at_gamma_ev": 4.031, "failures": [], "structure_from_the_learned_potential": {"cubic_cell_side_angstrom": 10.783, "positions_angstrom": {"Ca": [[5.29, 5.268, 4.556], [1.653, 1.667, 10.25], [6.621, 9.083, 0.329], [4.272, 7.365, 9.911], [2.012, 4.099, 2.558], [10.766, 6.891, 8.686], [1.685, 4.069, 6.907], [8.024, 10.527, 6.721], [2.413, 7.456, 2.878], [2.807, 0.408, 2.348], [5.588, 1.778, 5.274], [9.093, 2.435, 4.62]], "N": [[8.667, 4.006, 6.617], [5.291, 9.908, 9.002], [0.83, 10.664, 1.119], [1.27, 5.861, 4.042], [4.275, 10.28, 6.285], [4.443, 0.219, 0.628], [3.426, 2.745, 0.486], [0.272, 8.489, 4.865], [10.191, 5.812, 0.105], [4.337, 5.386, 0.073], [10.76, 4.322, 8.587], [3.062, 7.853, 5.193], [10.34, 2.893, 0.216], [1.586, 10.135, 7.208], [2.097, 10.448, 4.604], [9.015, 0.25, 0.124], [5.034, 7.628, 1.53], [8.212, 8.692, 4.732], [9.374, 9.856, 2.88], [6.338, 1.45, 7.478], [9.754, 6.963, 2.803], [6.538, 8.478, 6.914], [8.414, 2.678, 9.059], [5.683, 7.584, 4.277], [10.215, 4.064, 2.999], [0.06, 9.238, 9.527], [9.976, 6.052, 5.361], [8.873, 8.265, 0.472], [3.489, 0.82, 8.718], [2.703, 9.132, 10.317], [1.566, 6.505, 6.923], [10.641, 1.125, 8.787], [5.835, 1.968, 9.9], [0.014, 0.934, 5.297]], "O": [[3.741, 5.548, 2.765], [6.478, 7.337, 9.434], [6.111, 4.163, 8.218], [5.655, 2.331, 1.919], [6.609, 9.627, 2.635], [4.297, 5.874, 6.914], [2.176, 2.234, 3.71], [8.008, 3.34, 1.532], [1.731, 4.477, 10.59], [4.139, 9.541, 3.401], [3.843, 8.094, 7.78], [3.455, 4.053, 8.635], [7.261, 6.151, 5.644], [10.054, 9.764, 6.964], [6.141, 5.043, 2.173], [0.793, 7.913, 1.041], [9.718, 1.577, 2.402], [7.513, 0.546, 4.566], [8.608, 6.764, 7.695], [4.509, 3.563, 6.139], [6.802, 3.348, 4.013], [8.205, 9.242, 8.848], [2.506, 1.738, 6.293]], "Si": [[7.845, 10.026, 3.659], [3.144, 7.087, 6.661], [9.597, 3.11, 1.777], [7.442, 7.829, 8.301], [0.808, 6.869, 5.391], [9.99, 7.158, 1.078], [3.819, 10.3, 10.02], [9.998, 0.122, 1.666], [3.428, 9.457, 4.934], [4.875, 1.863, 0.542], [9.248, 9.428, 10.164], [2.924, 0.369, 7.156], [1.619, 1.29, 4.885], [8.664, 5.676, 6.334], [0.555, 10.052, 5.693], [0.096, 4.443, 10.312], [10.384, 5.587, 3.688], [5.396, 8.492, 2.942], [9.367, 3.629, 8.041], [3.357, 4.168, 10.373], [5.287, 0.867, 8.681], [6.751, 2.692, 8.645], [5.032, 9.172, 7.434], [9.692, 8.385, 3.811], [6.668, 3.515, 2.413], [4.836, 5.898, 1.586], [6.914, 7.75, 5.324], [4.656, 4.372, 7.509], [9.53, 1.646, 9.956], [1.16, 9.268, 0.147], [0.215, 10.366, 8.197]]}}, "structure_relaxed_by_dft": {"cubic_cell_side_angstrom": 10.778, "positions_angstrom": {"Ca": [[5.291, 5.269, 4.553], [1.659, 1.69, 10.243], [6.627, 9.089, 0.326], [4.292, 7.374, 9.907], [2.025, 4.102, 2.554], [10.745, 6.89, 8.682], [1.695, 4.081, 6.9], [8.027, 10.544, 6.731], [2.43, 7.454, 2.882], [2.811, 0.407, 2.35], [5.571, 1.788, 5.254], [9.074, 2.416, 4.606]], "N": [[8.647, 3.987, 6.614], [5.285, 9.907, 9.002], [0.833, 10.661, 1.119], [1.276, 5.859, 4.043], [4.274, 10.281, 6.283], [4.43, 0.223, 0.626], [3.43, 2.751, 0.499], [0.272, 8.481, 4.861], [10.187, 5.807, 0.1], [4.308, 5.405, 0.079], [10.753, 4.324, 8.576], [3.058, 7.857, 5.198], [10.343, 2.883, 0.216], [1.583, 10.131, 7.202], [2.096, 10.445, 4.596], [9.005, 0.242, 0.128], [5.046, 7.628, 1.527], [8.211, 8.68, 4.727], [9.375, 9.85, 2.882], [6.339, 1.46, 7.475], [9.744, 6.948, 2.801], [6.537, 8.472, 6.914], [8.414, 2.676, 9.058], [5.679, 7.586, 4.278], [10.219, 4.049, 3.007], [0.064, 9.228, 9.525], [9.978, 6.025, 5.368], [8.872, 8.257, 0.466], [3.479, 0.823, 8.717], [2.704, 9.115, 10.319], [1.562, 6.506, 6.932], [10.634, 1.126, 8.776], [5.832, 1.973, 9.898], [0.002, 0.926, 5.283]], "O": [[3.753, 5.559, 2.778], [6.483, 7.335, 9.441], [6.113, 4.176, 8.219], [5.654, 2.324, 1.93], [6.614, 9.624, 2.632], [4.289, 5.878, 6.916], [2.18, 2.228, 3.695], [8.011, 3.337, 1.527], [1.723, 4.457, 10.575], [4.135, 9.531, 3.391], [3.84, 8.098, 7.782], [3.453, 4.048, 8.631], [7.255, 6.142, 5.644], [10.045, 9.759, 6.959], [6.142, 5.041, 2.162], [0.79, 7.906, 1.05], [9.708, 1.573, 2.4], [7.498, 0.543, 4.571], [8.601, 6.752, 7.697], [4.514, 3.571, 6.128], [6.802, 3.355, 4.014], [8.201, 9.242, 8.844], [2.497, 1.741, 6.284]], "Si": [[7.85, 10.02, 3.664], [3.136, 7.091, 6.666], [9.601, 3.108, 1.775], [7.441, 7.825, 8.296], [0.808, 6.862, 5.395], [9.979, 7.147, 1.079], [3.806, 10.301, 10.014], [9.993, 0.119, 1.665], [3.428, 9.458, 4.932], [4.876, 1.863, 0.547], [9.246, 9.423, 10.159], [2.92, 0.373, 7.152], [1.606, 1.288, 4.873], [8.658, 5.658, 6.331], [0.546, 10.041, 5.69], [0.088, 4.436, 10.302], [10.385, 5.576, 3.689], [5.4, 8.491, 2.939], [9.37, 3.611, 8.027], [3.353, 4.169, 10.373], [5.287, 0.875, 8.676], [6.753, 2.702, 8.648], [5.032, 9.172, 7.433], [9.689, 8.374, 3.801], [6.67, 3.513, 2.409], [4.838, 5.903, 1.585], [6.912, 7.745, 5.326], [4.657, 4.376, 7.506], [9.522, 1.638, 9.954], [1.162, 9.262, 0.153], [0.218, 10.356, 8.196]]}}, "run_times": ["melt and quench on the learned potential PET-MAD-S 1.6 (with VASP's single points, to correct its pressure), 6 runs (96 to 101 atoms): 4,190 to 4,656 s each on 4 vCPUs (AMD EPYC, Intel Xeon).", "r²SCAN+rVV10 relaxation in VASP, 6 runs (96 to 101 atoms): 222 to 1,062 s each on 16 vCPUs (AMD EPYC).", "r²SCAN response to a field in VASP, 4 runs (96 to 101 atoms): 969 to 1,573 s each on 16 vCPUs (AMD EPYC, Intel Xeon).", "r²SCAN+rVV10 force constants in VASP, 4 runs (96 to 101 atoms): 539 to 729 s each on 16 vCPUs (AMD EPYC, Intel Xeon).", "r²SCAN+rVV10 elastic constants in VASP, 6 runs (96 to 101 atoms): 534 to 956 s each on 16 vCPUs (AMD EPYC, Intel Xeon).", "HSE06 levels in VASP, 4 runs (96 to 101 atoms): 89 to 185 s each on 16 vCPUs (AMD EPYC, Intel Xeon).", "r²SCAN optical spectrum in VASP, 4 runs (96 to 101 atoms): 586 to 674 s each on 16 vCPUs (AMD EPYC, Intel Xeon)."]}